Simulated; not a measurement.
{"formula": "CsF", "space_group": "Pm-3m", "property": "elastic stiffness", "method": {"name": "r²SCAN, from the stresses under strains of about 1% with the atoms relaxed, at 0 K", "program": "dft", "known_error": "In our tests of r²SCAN on semiconductors and insulators without moments, the bulk modulus was typically 6% from the measured one (167 crystals), and the shear modulus 4%, mostly too high (57)."}, "notes": ["The constants are the independent ones, in Voigt's notation.", "The first three moduli are a polycrystal's, as Hill's means of Reuss's and Voigt's bounds, and they give the sound speeds and the Debye temperature. The hydrostatic bulk modulus is a single crystal's, in the limit of zero pressure. The minimum conductivity is Cahill's estimate of what vibrations alone would carry in the same solid fully disordered, at high temperature, and isn't the crystal's.", "An elastically stable crystal can still have unstable vibrations.", "The remaining notes are on the crystal's structure and ground state.", "A real form can lie above another if it is made at high pressure or temperature. DFT can also misrank two forms, as r²SCAN puts rutile above anatase, and hcp Co above bcc.", "The gap of a halide in r²SCAN is typically 25 to 35% too narrow, by our tests."], "caution": "Some of these results are doubtful; see the notes after them.", "values": {"bulk_modulus_GPa": 31.4, "shear_modulus_GPa": 11.5, "young_modulus_GPa": 30.7, "poisson_ratio": 0.34, "elastically_stable": true, "elastic_constants_GPa": {"C11": 82.6, "C12": 5.9, "C44": 3.5}, "density_g_per_cm3": 5.25, "hydrostatic_bulk_modulus_GPa": 31.4, "bulk_modulus_bounds_GPa": [31.4, 31.4], "shear_modulus_bounds_GPa": [5.5, 17.4], "universal_anisotropy_index": 11, "bulk_over_shear_modulus": 2.74, "young_moduli_along_x_y_z_GPa": [81.8, 81.8, 81.8], "linear_compressibilities_along_x_y_z_per_TPa": [10.6, 10.6, 10.6], "longitudinal_sound_speed_km_per_s": 2.98, "transverse_sound_speed_km_per_s": 1.48, "mean_sound_speed_km_per_s": 1.66, "debye_temperature_K": 171, "minimum_lattice_thermal_conductivity_W_per_m_K": 0.4}, "measured": ["Measured on CsF (Fm-3m): Debye temperature 245 K.", "Measured on CsF (Fm-3m): Debye temperature 245 K (from measurements near half the Debye temperature).", "Measured on CsF (NaCl structure, Fm-3m): Poisson's ratio 0.323 (polycrystal, 298 K, Voigt-Reuss-Hill average of single-crystal constants, from single-crystal elastic constants).", "Measured on CsF (NaCl structure, Fm-3m): Young's modulus 25.41 GPa (polycrystal, 298 K, Voigt-Reuss-Hill average of single-crystal constants, from single-crystal elastic constants).", "Measured on CsF (Fm-3m): bulk modulus 25 GPa.", "Measured on CsF (NaCl structure, Fm-3m): bulk modulus 23.89 GPa (298 K, from single-crystal elastic constants).", "Measured on CsF (Fm-3m): density 4.65 g/cm³.", "Measured on CsF (Fm-3m): density 4.64 g/cm³ (single crystal).", "Measured on CsF (NaCl structure, Fm-3m): shear modulus 9.61 GPa (polycrystal, 298 K, Voigt-Reuss-Hill average of single-crystal constants, from single-crystal elastic constants)."], "structure": {"cell": {"a": 3.635}, "sites": [["Cs", "1a", 0, 0, 0], ["F", "1b", 0.5, 0.5, 0.5]], "relaxed_in": "r²SCAN", "starting_structure": "a calculated one from the Materials Project"}, "ground_state": {"method": "r²SCAN", "program": "dft", "energy_above_hull_meV_per_atom": 72, "magnetic_order": "none"}, "notes_on_the_results": {"notes": ["The crystal is so anisotropic that its polycrystal's shear modulus, and what follows from that, is only a rough guide.", "The remaining notes are on the crystal's structure and ground state.", "The crystal lies 72 meV per atom above another structure of this formula, a measured one (COD 9008621) in space group Fm-3m."]}, "run_times": {"this_property": ["r²SCAN relaxation in a fixed cell for the elastic constants, 2 runs (2 atoms, 500 k-points, 1 step): 6 to 7 s each on 4 vCPUs (AMD EPYC)."]}}